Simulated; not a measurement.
{"formula": "Ba3CdU2S9", "space_group": "P-3m1", "property": "relaxed structure and formation energy", "method": {"name": "r²SCAN+rVV10", "program": "dft", "known_error": "On compounds of Pa to Cm in our tests, with or without rVV10, it missed over 50 measured formation enthalpies by 0.07 to 0.08 eV per atom and 147 volumes by 2.2% on average. Its competing phases and elements may have used any of our builds. Put on one zero, their energies agreed within 0.13 meV per atom in nine of ten, but about one magnetic run in fifty ended in another state."}, "notes": ["A learned potential took the relaxation's first steps, and DFT finished it. No distortion of lower symmetry was looked for, except any that an order of spins or orbitals brings, so the crystal may be unstable against one.", "The values with spin–orbit coupling rest on a further run, with no atom moved and the spins started along c. All the others leave it out. With Pa to Cm we haven't tested the coupling's effect on the formation energy against measurement, and it can differ much between functionals and between programs.", "The hull is built from a list of measured and predicted phases of these elements, in the same method. Most of those were relaxed by a learned potential and then loosely by DFT, which in a few left the potential's cell as it was.", "In our tests the cohesive energies of Th to Cm missed by up to 1 eV per atom.", "A label such as Ba1 counts that element's sites, in the structure's order.", "The formation energy is relative to bcc Ba, hcp Cd, α-U and orthorhombic S₈.", "Our list of phases has no other structure of this formula, so none was compared.", "A partly filled 5f shell has several states in r²SCAN, and a calculation can end in one that is up to 0.1 eV per atom above the lowest, with another gap and another ranking of the magnetic orders.", "The moments on uranium are the spins alone, without the orbital moment, which opposes the spin and is usually as large or larger. The real moments on uranium, and their order, may be quite different, or they may vanish.", "Uranium has no stable isotope, so this crystal is radioactive.", "With spin–orbit coupling a gap in r²SCAN+rVV10 is usually too narrow, so it needn't be nearer the real one than the gap without.", "r²SCAN+rVV10 can choose the wrong magnetic order, or give one to a crystal that really has none."], "values": {"formation_energy_eV_per_atom": -1.843, "energy_above_hull_meV_per_atom": 29, "cohesive_energy_eV_per_atom": 5.02, "band_gap_eV": 1.16, "gap_is_direct": true, "least_direct_gap_eV": 1.16, "density_g_per_cm3": 5.26, "volume_Å3_per_atom": 27.15, "magnetic_order": "antiferromagnetic", "kind_of_order_is_decided_in_this_method": true, "net_moment_μB_per_formula_unit": 0.0, "formation_energy_with_spin_orbit_eV_per_atom": -1.855, "band_gap_with_spin_orbit_eV": 0.99, "dimensions_of_bonding": 3, "is_polar": false, "nearest_neighbours_Å": {"U–S": 2.52, "Cd–S": 2.59, "Ba–S": 3.55}, "neighbours": {"Ba1": "12 S (6 at 3.62 and 6 at 3.63 Å) [BaS₁₂ cuboctahedron]", "Ba2": "12 S (3 at 3.55, 6 at 3.63 and 3 at 3.76 Å) [BaS₁₂ cuboctahedron]", "Cd": "6 S at 2.59 Å [CdS₆ octahedron]", "U": "6 S (3 at 2.52 and 3 at 2.61 Å) [US₆ octahedron]", "S1": "2 U at 2.61 Å (180° apart) and 4 Ba (2 at 3.62 and 2 at 3.76 Å)", "S2": "1 U at 2.52 Å, 1 Cd at 2.59 Å and 4 Ba (1 at 3.55 and 3 at 3.63 Å)"}, "lowest_mixture_of_other_formulas": [{"formula": "BaU2S5", "space_group": "P2_1/c", "share_of_atoms": 0.4, "formation_energy_eV_per_atom": -2.038, "structure_is_from": "the Materials Project"}, {"formula": "Ba2US6", "space_group": "P4_2/nmc", "share_of_atoms": 0.3, "formation_energy_eV_per_atom": -1.781, "structure_is_from": "the Materials Project"}, {"formula": "Ba2CdS3", "space_group": "Pnma", "share_of_atoms": 0.25, "formation_energy_eV_per_atom": -1.934, "structure_is_from": "the Materials Project"}, {"formula": "CdS", "space_group": "P6_3mc", "share_of_atoms": 0.05, "formation_energy_eV_per_atom": -0.786, "structure_is_from": "the Materials Project"}], "energy_above_that_mixture_meV_per_atom": 29}, "structure": {"cell": {"a": 7.249, "c": 8.949}, "sites": [["Ba", "1a", 0, 0, 0], ["Ba", "2d", "1/3", "2/3", 0.3487], ["Cd", "1b", 0, 0, 0.5], ["U", "2d", "1/3", "2/3", 0.8259], ["S", "3e", 0.5, 0, 0], ["S", "6i", 0.1669, 0.8331, 0.6693]], "relaxed_in": "r²SCAN+rVV10", "before_relaxation": {"source": "a calculated one from the Alexandria database", "space_group": "P-3m1", "cell": {"a": 7.313, "c": 9.023}, "sites": [["Ba", "1a", 0, 0, 0], ["Ba", "2d", "1/3", "2/3", 0.351], ["Cd", "1b", 0, 0, 0.5], ["U", "2d", "1/3", "2/3", 0.8272], ["S", "3e", 0.5, 0, 0], ["S", "6i", 0.1678, 0.8322, 0.6703]]}}, "notes_on_the_results": {"notes": ["Through its 12 S, Ba1 shares faces with 6 Ba, 2 Cd and 6 U, and corners with 12 Ba. Through its 12 S, Ba2 shares faces with 6 Ba, 3 Cd and 5 U, and corners with 12 Ba. Through its 6 S, Cd shares faces with 8 Ba, and corners with 6 U. Through its 6 S, U shares faces with 8 Ba, and corners with 3 Cd and 3 U (U–S–U 180°).", "The band gap is direct, at Γ. The valence bands are as high at K, to within 0.01 eV. r²SCAN puts the filled 5f levels of uranium too high and the empty ones too low, so the real gap may be much wider than r²SCAN's."]}, "run_times": {"relaxation_and_ground_state": ["The learned potential PET-OMat, first guess at the structure, which DFT may not use (15 atoms): 10 s on 4 vCPUs (Intel Xeon).", "r²SCAN+rVV10 single point, 4 runs (15 atoms, 36 k-points): from 15 s (light settings) to 30 s (spin-polarised) on 4 vCPUs (Intel Xeon), summing to 93 s.", "r²SCAN+rVV10 single point, 8 runs (spin-polarised): from 19 s (15 atoms, 144 k-points) to 26 s (15 atoms, 5×5×5 k-mesh) on 16 vCPUs, summing to 3.0 min.", "r²SCAN+rVV10 relaxation (15 atoms, 4×4×4 k-mesh, spin-polarised, 7 steps): 2.4 min on 16 vCPUs (Intel Xeon).", "r²SCAN+rVV10 single point (15 atoms, 48 k-points, spin-polarised, light settings): 45 s on 4 vCPUs (Intel Xeon).", "r²SCAN+rVV10 single point (15 atoms, 5×5×5 k-mesh, spin-polarised): 44 s on 16 vCPUs (Intel Xeon).", "r²SCAN+rVV10 single point with band energies, 3 runs (15 atoms, spin-polarised): from 14 s (18 k-points, bands at 9 k-points) to 56 s (5×5×5 k-mesh, bands at 6 k-points) on 16 vCPUs (Intel Xeon), summing to 1.8 min.", "r²SCAN+rVV10+SOC single point with band energies, 2 runs (15 atoms, 18 k-points): 25 s (bands at 9 k-points) and 28 s (with a search for the band edges over many further k-points) on 16 vCPUs (Intel Xeon).", "Together these used 2.5 vCPU-hours."]}}